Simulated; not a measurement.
{"formula": "CsTlRuCl6", "space_group": "P312", "property": "spin–orbit splittings at the band edges", "method": {"name": "r²SCAN with spin–orbit coupling", "program": "dft", "known_error": "In our tests on 11 semiconductors with no atom heavier than tellurium, r²SCAN's split-off energies were typically 5% under the measured ones (in Carrier and Wei, arXiv:cond-mat/0403409), while its gaps are usually too narrow, and its spin splittings have had only one test against measurement (Sakano et al., arXiv:1205.3005)."}, "notes": ["The bands, and so the gap, were made self-consistent with spin–orbit coupling, with no atom moved.", "Coordinates of k are in the reciprocal axes of the conventional cell."], "caution": "The crystal's structure or ground state is in some doubt; see the notes after the results.", "structure": {"cell": {"a": 6.702, "c": 7.494}, "sites": [["Cs", "1a", 0, 0, 0], ["Tl", "1d", "1/3", "2/3", 0.5], ["Ru", "1f", "2/3", "1/3", 0.5], ["Cl", "6l", 0.3821, 0.0427, 0.6804]], "relaxed_in": "r²SCAN+rVV10", "starting_structure": "a calculated one from the Alexandria database"}, "values": {"r²SCAN_gap_without_the_coupling_eV": 0.79, "r²SCAN_gap_with_the_coupling_eV": 0.74, "valence_top_at": "near k = (0.58, −0.25, 0.33)", "conduction_bottom_at": "near k = (0.08, 0, 0)", "valence_spin_splitting_meV": 93, "conduction_spin_splitting_meV": 27, "conduction_spin_splitting_coefficient_α_eV_Å": 0.16}, "ground_state": {"method": "r²SCAN+rVV10", "program": "dft", "energy_above_hull_meV_per_atom": 113, "magnetic_order": "none"}, "notes_on_the_results": {"notes": ["Without the coupling, neither edge is a threefold level that lies clear of the other bands, so no split-off energy is given.", "Spins at the valence edge: the band's two branches lie 93 meV apart. The edge is a valley away from the k-points at which time reversal makes them meet, so it has no linear coefficient. Of such points the band comes nearest to the edge at M, 26 meV lower, near which its branches part by 2αk, with α of 0.36 eV Å along [0 1 0], 0.17 along [2 1 0], and next to nothing at right angles to both.", "Spins at the conduction edge: the band's two branches lie 27 meV apart. The edge lies 0.090 Å⁻¹ from Γ, where time reversal makes them meet, and 6.2 meV lower than the band there. Near Γ they part by 2αk, with a linear coefficient α of 0.16 eV Å across [0 0 1] and next to nothing along it. The spins point towards the point or away from it, in a radial pattern. Their component along any one axis makes up at most 50% of their squared length, with each direction of k weighted by its splitting squared. Rashba's pattern makes up 0% of the spins' squared length, with the same weights.", "The remaining notes are on the crystal's structure and ground state.", "At its size, the gap in r²SCAN+rVV10 is typically 20 to 40% too narrow, by our tests, and can be under half the real one."]}, "run_times": {"this_property": ["r²SCAN single point, 2 runs (9 atoms): 9 s (48 k-points) and 20 s (150 k-points) on 4 vCPUs (Intel Xeon).", "r²SCAN single point with band energies, 2 runs (9 atoms, 81 k-points): 22 s (bands at 30 k-points) and 29 s (bands at 67 k-points) on 4 vCPUs (Intel Xeon).", "r²SCAN+SOC single point with band energies (9 atoms, 4×4×4 k-mesh, with a search for the band edges over many further k-points): 32 s on 16 vCPUs (Intel Xeon).", "Together these used 14 vCPU-minutes."]}}